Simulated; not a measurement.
{"formula": "Ba2LaNbO6", "space_group": "C2/m", "property": "core-level binding energy in X-ray photoemission", "of": {"line": "Nb 3d5/2"}, "method": {"name": "HSE06 without the valence electrons' spin–orbit coupling, with a core electron taken out of one atom in a supercell of 40 atoms, and the valence electrons relaxed (ΔSCF)", "program": "dft", "known_error": "In our tests without moments, this calculation in HSE06 put 15 measured lines of elements past Ti too low by 0.4 to 2.8 eV, so only differences between one element's crystals should be set against measurements."}, "notes": ["The hole leaves the supercell charged. The DFT code adds 0.53 eV for its periodic images, with the electrons' permittivity of 4.5 that it gives in r²SCAN.", "Counted from the valence band's top, an energy tells as much of that top as of the atom's charge, and a spectrum that is counted from the Fermi level would lie higher.", "The energies are the calculation's own, with no measured line to set their scale. In the supercell, the DFT code's search for a lower state of the electrons was off. Satellites, vibrations and surfaces are left out.", "The remaining notes are on the crystal's structure and ground state.", "In a wide-gap oxide of Ti, V, Nb, Ta, Mo or W, the gap in r²SCAN is typically 0 to 15% below the measured edge of absorption, by our tests."], "structure": {"cell": {"a": 10.529, "b": 6.092, "c": 6.171, "beta": 125.13}, "sites": [["Ba", "4i", 0.2478, 0, 0.7407], ["La", "2a", 0, 0, 0], ["Nb", "2d", 0, 0.5, 0.5], ["O", "4i", 0.2738, 0, 0.2012], ["O", "8j", 0.0402, 0.2687, 0.3152]], "relaxed_in": "r²SCAN", "starting_structure": "a measured one from the Crystallography Open Database"}, "values": {"binding_energy_from_the_valence_band_top_eV": 202.93, "counted_from": "the valence band's top"}, "ground_state": {"method": "r²SCAN", "program": "dft", "energy_above_hull_meV_per_atom": 0, "magnetic_order": "none"}, "notes_on_the_results": {"notes": ["The same calculation in plain r²SCAN gives 204.69 eV. Part of that difference is the core's own, and alike in all of the element's crystals."]}, "run_times": {"this_property": ["HSE06 single point (10 atoms, 36 k-points): 12 s on 16 vCPUs (AMD EPYC).", "r²SCAN DFPT permittivity and Born charges with their ground state (10 atoms, 60 k-points, further k-points of its own for the field's response): 10 s on 16 vCPUs (AMD EPYC).", "pydefect, image-charge correction: 3 s on 4 vCPUs (AMD EPYC).", "HSE06 ΔSCF core-level binding energy from a ground state and a spin-polarised core-hole run (40 atoms, 9 k-points): 11 min on 16 vCPUs (AMD EPYC).", "r²SCAN single point (10 atoms, 36 k-points): 9 s on 4 vCPUs (AMD EPYC).", "r²SCAN ΔSCF core-level binding energy from a ground state and a spin-polarised core-hole run (40 atoms, 9 k-points): 34 s on 16 vCPUs (AMD EPYC).", "Together these used 3.2 vCPU-hours."]}}